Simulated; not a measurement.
{"formula": "Mg3Au2Al", "space_group": "Ibam", "property": "optical response and colour of a metal", "method": {"name": "r²SCAN", "program": "dft", "known_error": "In our tests on 21 metals, its reflectance near 633 nm missed the measured one by 4 percentage points in the median, but by 19 to 28 in copper, TiN and AuAl₂, and in an earlier test by 38 in VN."}, "notes": ["The spectrum is that of independent particles, without local fields or spin–orbit coupling. The free electrons' damping isn't calculated, but taken as 0.1 eV. The transitions between bands are smeared by 0.1 eV, and their lifetimes, which would smooth peaks and dips, are left out.", "A reflectance is a flat surface's at normal incidence, and the colour is that of its mirror reflection in daylight. They and ε are means over polarisations. The film is free-standing and has that mean ε, and the sunlight is AM1.5G. The sphere is far smaller than the wavelength, and a value for a range is a mean over photon energy.", "r²SCAN puts the filled d bands of Au too high, so any transitions from them begin too low, in a true metal by some tenths of an eV.", "The lowest plasmon is taken as the first energy at which ε₁ rises through zero with an ε₂ under 2, or under 5 if that zero is sharp. The strongest peak of energy loss can lie far higher. Over 8 eV ε₁ often grazes zero, so the plasmon can be many eV wide, and another zero could have counted. Its energy hasn't been tested against measurement."], "values": {"unscreened_plasma_energy_of_free_electrons_eV": 5.41, "least_unscreened_plasma_energy_over_polarisations_eV": 5.22, "polarisation_of_plasmon_and_onset": "none, as they are those of the mean ε", "lowest_plasmon_eV": 9.89, "interband_onset_eV": null, "reflectance_percent": {"450 nm": 69, "550 nm": 71, "633 nm": 80, "650 nm": 81}, "permittivity_at_633_nm": {"ε1": -19, "ε2": 12}, "interband_ε2": {"0.5 eV": 148, "0.75 eV": 101, "1 eV": 62, "1.25 eV": 37, "1.5 eV": 22, "2 eV": 11, "3 eV": 8.8, "5 eV": 2.3}, "plasmonic_quality_−ε1/ε2_at_633_nm": 1.6, "colour_CIELAB": {"L*": 88, "a*": 4, "b*": 4, "C*": 6}, "sunlight_absorbed_by_an_opaque_piece_percent": 21, "daylight_through_a_10_nm_film_percent": 29, "width_of_hyperbolic_range_eV": 0.0, "absorption_of_a_small_sphere_in_water_um2_per_um3": {"400 to 700 nm": 15, "700 to 1350 nm": 2.0}, "mean_interband_ε2_from_800_to_2500_nm": 69}, "structure": {"cell": {"a": 5.679, "b": 14.358, "c": 5.616}, "sites": [["Mg", "4a", 0, 0, 0.25], ["Mg", "8j", 0.2254, 0.184, 0], ["Au", "8j", 0.2292, 0.3768, 0], ["Al", "4b", 0.5, 0, 0.25]], "relaxed_in": "r²SCAN", "starting_structure": "a calculated one from the Alexandria database"}, "ground_state": {"method": "r²SCAN", "program": "dft", "energy_above_hull_meV_per_atom": 75, "magnetic_order": "none"}, "notes_on_the_results": {"notes": ["The free electrons' plasma energy is 5.41 eV (5.2 along a, 5.3 along b and 5.6 along c). With the transitions between bands, the lowest plasmon lies at 9.89 eV, where the mean ε₁ rises through zero and ε₂, with the free electrons' part, is 1.3.", "Up to 8 eV, the mean ε₂ of the transitions between bands has a local peak of 3.2 at 5.7 eV. It is already over 1 at 0.3 eV, the lowest energy that is looked at, so no onset is given. A clear window, in which it stays under 1 just above the plasmon, is looked for only where the plasmon lies under 5 eV.", "At 633 nm, depending on the polarisation, it reflects 79% along a, 80% along b and 82% along c, a contrast of 3 points.", "Between 0.5 and 5 eV, a small sphere of it in water absorbs with its most prominent peak at 4.87 eV, where its cross-section for each volume is 204 μm² per μm³ and ε is −2.8 + 2.2i for the polarisation that absorbs most. The sphere's plasmon needs ε₁ near −3.5 and a small ε₂."]}, "run_times": {"this_property": ["r²SCAN single point with independent-particle optics (12 atoms, 256 k-points, 139 bands, k·p interpolation between the k-points): 1.9 min on 4 vCPUs (AMD EPYC)."]}}